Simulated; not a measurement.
{"formula": "Ti3Nb3Sb2", "space_group": "R32", "property": "Mössbauer parameters", "of": {"nucleus": "121Sb"}, "method": {"name": "r²SCAN", "program": "dft", "known_error": "In our tests its isomer shifts missed 16 measured ones by 0.5 mm/s on average, and its quadrupole couplings missed 83 measured ones of various elements, three of them Sb's, by 10% in the median."}, "notes": ["The parameters are for atoms at rest. Velocities are for the γ ray of 37.13 keV. The coupling is eQVzz, for the ground level's tabulated quadrupole moment Q of −543 mb (Stone, IAEA, INDC(NDS)-0833, 2021).", "The isomer shift is against InSb, from the density at the nucleus by a straight line that is fitted to the measured shifts of 16 sites. In our tests that line put InSb itself at +0.47 mm/s, and not at zero. How well it ranks similar crystals hasn't been tested.", "Spin–orbit coupling is left out, which can move the gradients at and beside Sb. In our tests it moved some heavy elements' by next to nothing, and Bi's in Bi₂Se₃ by over half."], "values": {"sites": {"Sb": {"isomer_shift_mm_per_s": 3.16, "quadrupole_coupling_mm_per_s": -0.22, "Vzz_1e21_V_per_m2": 0.49, "asymmetry": 0, "Vzz_axis": "along c"}}}, "structure": {"cell": {"a": 7.434, "c": 9.021}, "sites": [["Ti", "9d", 0.7401, 0, 0], ["Nb", "9e", 0.2463, 0, 0.5], ["Sb", "6c", 0, 0, 0.2431]], "relaxed_in": "r²SCAN", "starting_structure": "a calculated one from the Open Quantum Materials Database"}, "ground_state": {"method": "r²SCAN", "program": "dft", "energy_above_hull_meV_per_atom": 5, "magnetic_order": "none"}, "notes_on_the_results": {"notes": ["By Löwdin's projections, Sb's valence shell holds 1.41 s and 3.69 p electrons, of which the p orbital along the axis of Vzz holds 1.23 electrons, and the two across it 1.23 each on average. These counts move charge from anions to cations, so they compare only between sites with like neighbours, and to about 0.03 electron. In our tests an imbalance of under 0.2 electron followed the gradient poorly. In a few test crystals an s electron was worth about −19 mm/s of shift, and a p electron +1."]}, "run_times": {"this_property": ["r²SCAN single point with electric field gradients (8 atoms, 2,916 k-points): 25 s on 16 vCPUs (AMD EPYC).", "r²SCAN single point with electric field gradients (8 atoms, 1,372 k-points): 43 s on 4 vCPUs (AMD EPYC).", "r²SCAN single point (8 atoms, 686 k-points): 40 s on 4 vCPUs (AMD EPYC).", "Together these used 12 vCPU-minutes."]}}